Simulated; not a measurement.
{"conductor": "Rh (fcc)", "boundary": "Σ3 (112)[1-10] symmetric tilt boundary", "disorientation_deg": 60.0, "guest": "O", "series": ["The resistance that guests add to the Σ3 (112)[1-10] symmetric tilt boundary of Rh (fcc)", "The resistance that O adds to conductors' grain boundaries"], "method": "Landauer transmission at zero bias between two semi-infinite perfect crystals, from plane-wave PAW DFT in our DFT code, in r²SCAN, PBEsol and LAK (the meta-GGA of Lebeda, Aschebrock and Kümmel), all on one structure. The junction's potential comes from a slab of 63 atoms, with about 15 Å or more of each crystal, k-points that span 38 Å or more, a Gaussian smearing of 0.1 eV and no search for lower electronic states. Each crystal's potential comes from a bulk run of its own. The plane waves fade out smoothly around 540 eV in r²SCAN, 510 eV in PBEsol and 570 eV in LAK. The conductance per area, G, is averaged over the electrons' energies at 300 K, with the atoms at rest, and is summed over 788 inequivalent k-points in r²SCAN, which the program refined. With G₁ and G₂ the perfect crystals' ballistic conductances, the specific resistance is 1/G − (1/G₁ + 1/G₂)/2, a formula that takes the arriving electrons' directions to be randomised. 1 fΩ m² is 10⁻¹⁵ Ω m². Those sizes and methods are of the cell with 5.65 guests per nm². The clean boundary has the same cutoffs, in its own repeat.", "structure_found_by": "The clean boundary is flat, ordered and at 0 K. 2,551 trials on interatomic potentials, ranked by the learned potential PET-MAD, proposed its forms. r²SCAN relaxed the best in a periodic bicrystal, whose boundaries are about 13 Å apart, and this is the lowest that ended soundly, or the simplest that ties with it. It was then set between two perfect crystals at r²SCAN's lattice, which were held at the offset of that bicrystal's grains, and r²SCAN relaxed the 19 Å between them again, in a slab with about 7 Å or more of each. At 1.41 guests per nm², a learned potential proposed the guest's sites, r²SCAN relaxed 7 of them, and the lowest sound one was taken. Each denser cell starts from that site in a smaller repeat, with no new search, so it needn't be the lowest form at its coverage, and whether it would form wasn't calculated. Every cell was relaxed as a bicrystal with guests at one of its two boundaries, whose grains could part and slide, and then between perfect crystals as the clean one was. The guests are an ordered array, and not a random one. The dilute guest had no moment over 0.1 μB, so no cell has spin.", "tests": "On 15 ordered grain boundaries in 11 conductors, 25 Å of each crystal in the slab changed the resistance by at most 0.5%. Relaxing a region about 10 Å thicker around each of those boundaries changed its resistance by at most 2%. As a second code, SIESTA with TBtrans repeated 200 of our smaller ordered boundaries in PBEsol, on the same structures and by the same formula. Of those, 95 had a guest, and 183 were drawn at random. It gave no result on 2 more. Our DFT code's whole resistance differed from SIESTA's by a median 1.3%, and by at most 20%. In seven null tests, in which the guest was the host's own atom in a shaken supercell, the resistance came within 1.5% of the clean boundary's, and our margin for a real change is twice that. Without the refined run, what the guests add in the main method moved by a median 0.2% of the clean boundary's resistance, and by at most 3%, in 51 cells of 19 cases. A null test at copper's coherent twin was then 3.6% off, so without that run the margin is 7% at a boundary that reflects under a tenth.", "lab_check": "We found no usable measurement of what a known amount of an impurity adds to a boundary's resistance. On elemental metals' clean boundaries this method missed its lab check, as in earlier studies, since real polycrystals resisted up to several times as much.", "the_dilute_site": {"about": "In r²SCAN, PBEsol and RPBE, on r²SCAN's structures, scaled to each method's lattice, at a fixed length and at 0 K. A negative energy favours the boundary over the guest's lowest site in the bulk. In 20 tests, twice the area moved such an energy by about 0.04 eV on average (3 to 6% of the mean size), and by 0.2 eV at most. The lab check above isn't of these energies.", "sort": "an added atom", "distance_from_the_boundary's_plane_A": 0.18, "segregation_energy_eV": {"r²SCAN": -1.0, "PBEsol": -1.14, "RPBE": -0.9}}, "by_coverage": [{"guests_per_nm2": 1.41, "guests'_spacing_along_their_rows_and_between_those_A": [8.5, 8.3], "doubts": ["Some of these results are doubtful; see the notes after them."], "results": {"r²SCAN": {"specific_resistance_fOhm_m2": 0.367, "conductance_per_fOhm_m2": 1.251, "perfect_crystal's_ballistic_conductance_per_fOhm_m2": 2.31, "percent_of_channels_reflected": 45.9, "program's_estimate_of_the_k_sum's_error_in_the_conductance_percent": 0.8}, "PBEsol": {"specific_resistance_fOhm_m2": 0.372, "conductance_per_fOhm_m2": 1.239, "perfect_crystal's_ballistic_conductance_per_fOhm_m2": 2.3, "percent_of_channels_reflected": 46.1, "program's_estimate_of_the_k_sum's_error_in_the_conductance_percent": 0.8}, "LAK": {"specific_resistance_fOhm_m2": 0.36, "conductance_per_fOhm_m2": 1.268, "perfect_crystal's_ballistic_conductance_per_fOhm_m2": 2.34, "percent_of_channels_reflected": 45.7, "program's_estimate_of_the_k_sum's_error_in_the_conductance_percent": 0.7}}, "clean_boundary's_specific_resistance_fOhm_m2": {"r²SCAN": 0.367, "PBEsol": 0.385, "LAK": 0.347}, "added_resistance_fOhm_m2": {"r²SCAN": 0.0, "PBEsol": -0.014, "LAK": 0.013}, "added_as_percent_of_the_clean": {"r²SCAN": 0, "PBEsol": -4, "LAK": 4}, "agreement": "The methods disagree on the sign.", "in_r²SCAN": {"guest's_neighbours_within_1.25_times_its_shortest_bonds_A": {"Rh": [2.03, 2.04, 2.1, 2.1, 2.1]}, "widening_over_the_clean_boundary_A": 0.1, "grains'_slide_from_the_start_A": 0.16, "largest_change_in_a_distance_under_3.5_A_from_the_start_A": 0.07, "guest's_Bader_charge_e": -0.91}, "notes_on_the_results": {"doubts": ["The methods differ by more than twofold on what the guest adds, so its size is unsettled.", "In r²SCAN and PBEsol and LAK this cell or the clean one lacks the second, refined self-consistent run, so their difference is less sure."]}}, {"guests_per_nm2": 2.83, "guests'_spacing_along_their_rows_and_between_those_A": [5.4, 6.6], "doubts": ["Some of these results are doubtful; see the notes after them."], "results": {"r²SCAN": {"specific_resistance_fOhm_m2": 0.4, "conductance_per_fOhm_m2": 1.201, "perfect_crystal's_ballistic_conductance_per_fOhm_m2": 2.31, "percent_of_channels_reflected": 48.1, "program's_estimate_of_the_k_sum's_error_in_the_conductance_percent": 0.9}, "PBEsol": {"specific_resistance_fOhm_m2": 0.397, "conductance_per_fOhm_m2": 1.202, "perfect_crystal's_ballistic_conductance_per_fOhm_m2": 2.3, "percent_of_channels_reflected": 47.7, "program's_estimate_of_the_k_sum's_error_in_the_conductance_percent": 0.8}, "LAK": {"specific_resistance_fOhm_m2": 0.402, "conductance_per_fOhm_m2": 1.203, "perfect_crystal's_ballistic_conductance_per_fOhm_m2": 2.33, "percent_of_channels_reflected": 48.4, "program's_estimate_of_the_k_sum's_error_in_the_conductance_percent": 0.8}}, "clean_boundary's_specific_resistance_fOhm_m2": {"r²SCAN": 0.367, "PBEsol": 0.385, "LAK": 0.347}, "added_resistance_fOhm_m2": {"r²SCAN": 0.033, "PBEsol": 0.012, "LAK": 0.055}, "added_as_percent_of_the_clean": {"r²SCAN": 9, "PBEsol": 3, "LAK": 16}, "agreement": "All 3 methods with a value have it raise the resistance, by 3% to 16%.", "in_r²SCAN": {"guest's_neighbours_within_1.25_times_its_shortest_bonds_A": {"Rh": [2.06, 2.06, 2.06, 2.07, 2.2]}, "widening_over_the_clean_boundary_A": 0.21, "grains'_slide_from_the_start_A": 0.47, "largest_change_in_a_distance_under_3.5_A_from_the_start_A": 0.55, "guest's_Bader_charge_e": -0.91}, "notes_on_the_results": {"doubts": ["From its start at the searched site the grains slid by 0.5 Å, and neighbours' distances changed by up to 0.6 Å. So the boundary has changed its form, and the added resistance includes that.", "The methods differ by more than twofold on what the guest adds, so its size is unsettled.", "In r²SCAN and PBEsol and LAK this cell or the clean one lacks the second, refined self-consistent run, so their difference is less sure."]}}, {"guests_per_nm2": 5.65, "guests'_spacing_along_their_rows_and_between_those_A": [2.7, 6.6], "doubts": ["Some of these results are doubtful; see the notes after them."], "results": {"r²SCAN": {"specific_resistance_fOhm_m2": 0.442, "conductance_per_fOhm_m2": 1.145, "perfect_crystal's_ballistic_conductance_per_fOhm_m2": 2.32, "percent_of_channels_reflected": 50.6, "program's_estimate_of_the_k_sum's_error_in_the_conductance_percent": 0.8}, "PBEsol": {"specific_resistance_fOhm_m2": 0.434, "conductance_per_fOhm_m2": 1.151, "perfect_crystal's_ballistic_conductance_per_fOhm_m2": 2.3, "percent_of_channels_reflected": 49.9, "program's_estimate_of_the_k_sum's_error_in_the_conductance_percent": 0.8}, "LAK": {"specific_resistance_fOhm_m2": 0.447, "conductance_per_fOhm_m2": 1.142, "perfect_crystal's_ballistic_conductance_per_fOhm_m2": 2.33, "percent_of_channels_reflected": 51.0, "program's_estimate_of_the_k_sum's_error_in_the_conductance_percent": 0.9}}, "clean_boundary's_specific_resistance_fOhm_m2": {"r²SCAN": 0.367, "PBEsol": 0.385, "LAK": 0.347}, "added_resistance_fOhm_m2": {"r²SCAN": 0.075, "PBEsol": 0.048, "LAK": 0.099}, "added_as_percent_of_the_clean": {"r²SCAN": 20, "PBEsol": 13, "LAK": 29}, "agreement": "All 3 methods with a value have it raise the resistance, by 13% to 29%.", "in_r²SCAN": {"guest's_neighbours_within_1.25_times_its_shortest_bonds_A": {"Rh": [1.98, 2.05, 2.11, 2.11]}, "widening_over_the_clean_boundary_A": 0.35, "grains'_slide_from_the_start_A": 0.83, "largest_change_in_a_distance_under_3.5_A_from_the_start_A": 0.36, "guest's_Bader_charge_e": -0.88}, "notes_on_the_results": {"doubts": ["From its start at the searched site the grains slid by 0.8 Å, and neighbours' distances changed by up to 0.4 Å. So the boundary has changed its form, and the added resistance includes that.", "The methods differ by more than twofold on what the guest adds, so its size is unsettled.", "In r²SCAN and PBEsol and LAK this cell or the clean one lacks the second, refined self-consistent run, so their difference is less sure."]}}], "the_boundary": {"about": "In r²SCAN, for the clean boundary in the periodic bicrystal. A bond joins atoms within 3.24 Å. An atom is disturbed if its neighbours lie, as a root mean square, over a tenth of the shortest bond from their places in either grain.", "lattice_constants_A": [3.801, 3.801, 3.801], "energy_J_m2": 0.969, "excess_volume_A3_per_A2": 0.21, "repeat's_area_A2": 17.7, "the_boundary's_plane_is": "a glide plane", "disturbed_atoms_per_nm2": 33.9, "net_bonds_missing_per_nm2": 22.6, "shortest_distances_A": {"bicrystal": {"Rh–Rh": 2.59}, "bulk": {"Rh–Rh": 2.69}}}, "structure_at_5.65_guests_per_nm2": {"guest's_place_among_the_atoms_between_counted_from_0": 12, "repeat_in_the_plane_A": [[2.6874, 0.0, 0.0], [0.0, 6.5829, 0.0]], "lower_crystal": {"fills_the_heights_below_A": 3.208, "vectors_A": [[-2.6874, 0.0, 0.0], [0.0, -6.5829, 0.0], [1.3437, -2.1943, 0.7758]], "atoms_A": [["Rh", 2.014, 6.046, 5.923]]}, "atoms_between_A": [["Rh", 0.67, 6.043, 3.606], ["Rh", 2.014, 3.851, 4.372], ["Rh", 0.67, 1.652, 5.14], ["Rh", 2.014, 6.039, 5.941], ["Rh", 0.67, 3.848, 6.707], ["Rh", 2.014, 1.66, 7.455], ["Rh", 0.67, 6.046, 8.26], ["Rh", 2.014, 3.856, 9.069], ["Rh", 0.67, 1.649, 9.768], ["Rh", 2.014, 6.057, 10.589], ["Rh", 0.67, 3.84, 11.359], ["Rh", 2.014, 1.566, 12.066], ["O", 2.014, 3.946, 12.986], ["Rh", 2.013, 5.897, 13.338], ["Rh", 0.67, 1.359, 14.305], ["Rh", 2.013, 3.542, 14.991], ["Rh", 0.67, 5.773, 15.776], ["Rh", 2.013, 1.401, 16.598], ["Rh", 0.67, 3.604, 17.31], ["Rh", 2.013, 5.788, 18.099], ["Rh", 0.67, 1.391, 18.908], ["Rh", 2.013, 3.582, 19.65], ["Rh", 0.67, 5.771, 20.433], ["Rh", 2.013, 1.389, 21.221], ["Rh", 0.67, 3.588, 21.98]], "upper_crystal": {"fills_the_heights_above_A": 22.38, "vectors_A": [[2.6874, 0.0, 0.0], [0.0, 6.5829, 0.0], [-1.3437, 2.1943, 0.7758]], "atoms_A": [["Rh", 0.67, 1.394, 18.889]]}}, "run_times": ["r²SCAN relaxation between two leads, in our DFT code, 2 runs (42 to 43 atoms): 49 to 138 s each on 16 vCPUs (AMD EPYC, Intel Xeon 6975P-C).", "r²SCAN relaxation of a bicrystal and its third vector, in our DFT code, 2 runs (128 to 129 atoms): 122 to 630 s each on 32 vCPUs (AMD EPYC 9755).", "r²SCAN relaxation between two leads, in our DFT code, 2 runs (85 to 169 atoms): 132 to 747 s each on 32 vCPUs (AMD EPYC, AMD EPYC 9755).", "r²SCAN transmission in our DFT code, 2 runs (125 to 249 atoms): 1,810 to 8,055 s each on 32 vCPUs (AMD EPYC, Intel Xeon).", "PBEsol transmission in our DFT code, 2 runs (125 to 249 atoms): 2,007 to 4,219 s each on 32 vCPUs (AMD EPYC 9755, Intel Xeon).", "LAK transmission in our DFT code, 2 runs (125 to 249 atoms): 2,780 to 10,956 s each on 32 vCPUs (AMD EPYC, Intel Xeon).", "r²SCAN transmission in our DFT code, 2 runs (62 to 63 atoms): 671 to 1,669 s each on 16 vCPUs (Intel Xeon, Intel Xeon 6975P-C).", "PBEsol transmission in our DFT code, 2 runs (62 to 63 atoms): 660 to 1,738 s each on 16 vCPUs (Intel Xeon, Intel Xeon 6975P-C).", "LAK transmission in our DFT code, 2 runs (62 to 63 atoms): 691 to 786 s each on 16 vCPUs (AMD EPYC, Intel Xeon 6975P-C).", "r²SCAN relaxation of a bicrystal and its third vector, in our DFT code, 4 runs (32 to 65 atoms): 26 to 183 s each on 16 vCPUs (Intel Xeon 6975P-C)."]}